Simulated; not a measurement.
{"material": "amorphous In₅₉Zn₃₄Ga₇ oxide", "family": "amorphous oxide semiconductors", "design": {"base": "In", "second": "Zn", "second_percent": 34, "third": "Ga", "third_percent": 7, "fourth": null, "fourth_percent": 0}, "nominal_atomic_percent": {"Ga": 3.0, "In": 25.32, "O": 57.08, "Zn": 14.59}, "method": "One cell of this glass, which learned potentials quenched from the melt and DFT then relaxed. One cell's values scatter about the glass's. Springs kept the hot anions from pairing. So fast a quench leaves more disorder than a real glass has, and the composition may really crystallise or unmix. VASP then calculated the cells in r²SCAN+rVV10 at one k-point, without spin. A cell counts as relaxed if no force is over 0.15 eV/Å. A learned potential proposes how the ions follow a strain or a field, and directions in which it slides are pinned. That can leave one cell's modulus a fifth too high. The moduli are Voigt's averages, an upper bound. Neighbours are counted within 1.32 times the cation's usual distance to its three nearest anions, and their means are over the cations. The mean bond length averages each kind of bond's median. The formation energy is from the elements' crystals and molecules, whose runs had their own cutoff and k-meshes, with no correction. The electrons' responses are plain r²SCAN's. ε∞ is from our DFT code, by perturbation theory on a 3×3×3 mesh, with the cells as VASP had relaxed them. The ions' part of κ is VASP's, with Born charges from a finite field at one k-point. The spectrum is VASP's, of independent electrons on a 3×3×3 mesh, with the empty bands raised by HSE06's shift. Tauc's line is fitted where α is 30,000 to 200,000 per cm, and no gap is given where it ends well below the cells' lowest transitions. The index is at 633 nm, from our DFT code's ε∞, with that spectrum's dispersion.", "check_against_measurements": {"summary": "Against measurements on dense films and bulk glasses of oxides and oxynitrides, this method's mean error, and its root-mean-square error in a change, were: density 1% low and 5% (45 cases); Young's modulus 18% low and 21% (29 cases); index 1% high and 3% (34 cases); dielectric constant κ 3% low and 37% (76 cases); Tauc gap 13% low and 23% (31 cases, and 1 with no value). Over amorphous materials of all sorts, they were 1% high and 2% for 50 bond lengths, and 1% high and 13% for 53 coordination numbers. No formation energy or thermal conductivity was compared. Those cases had ε∞ from VASP's finite field at one k-point, so the index and κ with our DFT code's ε∞ haven't been compared with measurements.", "properties": {"density": {"bar": "met", "least_change_taken_as_resolved": "12%"}, "Young's modulus": {"bar": "missed, with an error in a change of 21% (23% among films), against a bar of 11% and 64% for predicting no change", "least_change_taken_as_resolved": "26%"}, "refractive index": {"bar": "missed, with an error in a change of 4.1% among films, against a bar of 3.5% and 19% for predicting no change", "least_change_taken_as_resolved": "7%"}, "dielectric constant κ": {"bar": "missed, with an error in a change of 37% (45% among films), against a bar of 15% and 90% for predicting no change", "least_change_taken_as_resolved": "57%"}, "mean bond length": {"bar": "missed, with an error in a change of 2.7% among films, against a bar of 2% and 22% for predicting no change", "least_change_taken_as_resolved": "4%"}, "mean coordination number": {"bar": "missed, with an error in a change of 13% (15% among films), against a bar of 10% and 69% for predicting no change", "least_change_taken_as_resolved": "17%"}}}, "atoms_in_the_cell": {"Ga": 3, "In": 25, "O": 56, "Zn": 14}, "density_g_per_cm3": 6.305, "youngs_modulus_gpa": 107.931, "mean_coordination": 4.929, "mean_bond_length_angstrom": 2.085, "formation_energy_ev_per_atom": -1.722, "static_dielectric_constant": 13.685, "refractive_index": 2.191, "bulk_modulus_gpa": 110.279, "shear_modulus_gpa": 40.367, "electronic_dielectric_constant": 4.433, "hse06_gap_between_levels_at_gamma_ev": 1.851, "failures": [], "structure_from_the_learned_potential": {"cubic_cell_side_angstrom": 10.905, "positions_angstrom": {"Ga": [[10.597, 0.534, 4.889], [0.608, 5.887, 7.817], [4.929, 1.849, 1.249]], "In": [[10.666, 9.411, 2.612], [8.912, 6.733, 5.759], [3.231, 3.961, 7.638], [6.105, 6.669, 7.551], [0.77, 3.407, 5.388], [2.914, 1.478, 9.548], [0.026, 3.591, 2.327], [8.341, 9.396, 10.744], [5.774, 7.283, 0.517], [8.119, 1.387, 1.903], [0.283, 7.008, 0.266], [3.242, 6.835, 9.804], [3.672, 5.872, 5.001], [9.095, 4.362, 8.535], [7.733, 1.31, 9.528], [2.648, 9.698, 0.359], [2.194, 0.73, 2.984], [3.446, 4.733, 1.528], [8.536, 9.658, 7.447], [0.68, 6.311, 3.379], [5.761, 3.848, 9.867], [0.742, 8.619, 5.652], [6.616, 3.648, 6.423], [7.412, 0.96, 4.802], [2.746, 0.372, 6.427]], "O": [[6.661, 9.084, 1.097], [10.784, 4.317, 7.132], [10.067, 7.771, 4.012], [1.818, 9.577, 7.13], [10.485, 4.718, 4.286], [3.809, 10.538, 9.789], [0.509, 1.999, 3.7], [4.486, 3.151, 2.463], [8.326, 2.793, 5.344], [6.438, 0.76, 2.921], [10.032, 10.034, 6.023], [6.608, 2.034, 0.39], [9.436, 2.35, 8.943], [7.693, 4.673, 10.061], [0.567, 2.737, 0.565], [1.052, 10.702, 1.383], [7.097, 6.141, 1.677], [7.403, 0.257, 6.697], [3.85, 0.345, 1.619], [2.735, 4.089, 5.628], [7.564, 7.974, 6.757], [1.558, 8.278, 9.992], [5.167, 4.733, 7.935], [5.248, 7.676, 9.231], [3.712, 1.838, 7.625], [9.706, 9.235, 9.119], [6.472, 2.456, 8.358], [7.071, 10.219, 9.218], [7.94, 5.971, 4.106], [9.028, 0.474, 0.28], [5.688, 1.991, 5.545], [4.259, 6.187, 2.936], [4.054, 2.785, 10.71], [4.641, 10.185, 6.928], [4.778, 7.209, 6.09], [9.56, 8.314, 1.167], [8.751, 3.342, 2.233], [10.626, 5.634, 9.488], [2.43, 5.942, 8.049], [1.815, 4.607, 2.839], [1.717, 3.13, 8.829], [4.752, 5.481, 10.85], [1.009, 10.212, 4.148], [2.064, 7.217, 4.685], [9.217, 0.266, 3.524], [1.291, 7.901, 2.048], [10.654, 7.167, 6.83], [2.003, 5.602, 0.154], [4.353, 9.181, 3.636], [5.429, 4.584, 4.868], [10.13, 5.652, 1.589], [3.814, 8.028, 0.773], [3.211, 1.268, 4.637], [1.004, 0.504, 9.383], [0.67, 1.483, 6.302], [7.824, 5.286, 7.1]], "Zn": [[8.355, 4.781, 0.919], [8.61, 4.137, 4.084], [6.127, 5.631, 3.366], [3.222, 7.888, 2.754], [8.734, 6.979, 2.518], [5.164, 9.624, 8.791], [0.01, 0.975, 0.08], [4.704, 8.987, 5.462], [0.204, 1.915, 8.138], [0.977, 4.161, 10.263], [0.688, 9.551, 8.705], [4.381, 2.825, 4.391], [5.59, 0.988, 7.215], [5.479, 10.036, 2.365]]}}, "structure_relaxed_by_dft": {"cubic_cell_side_angstrom": 10.88, "positions_angstrom": {"Ga": [[10.565, 0.541, 4.881], [0.614, 5.884, 7.808], [4.942, 1.842, 1.28]], "In": [[10.621, 9.403, 2.603], [8.905, 6.702, 5.737], [3.23, 3.947, 7.62], [6.097, 6.645, 7.526], [0.76, 3.405, 5.376], [2.912, 1.482, 9.552], [0.021, 3.582, 2.32], [8.324, 9.355, 10.712], [5.761, 7.264, 0.522], [8.105, 1.382, 1.886], [0.279, 6.996, 0.259], [3.248, 6.819, 9.777], [3.66, 5.862, 4.989], [9.078, 4.353, 8.517], [7.725, 1.298, 9.495], [2.626, 9.675, 0.351], [2.183, 0.727, 2.978], [3.438, 4.714, 1.518], [8.51, 9.626, 7.428], [0.671, 6.298, 3.361], [5.753, 3.839, 9.849], [0.743, 8.605, 5.628], [6.607, 3.634, 6.406], [7.383, 0.947, 4.778], [2.738, 0.375, 6.422]], "O": [[6.659, 9.057, 1.103], [10.759, 4.311, 7.12], [10.037, 7.761, 4.0], [1.822, 9.548, 7.109], [10.448, 4.726, 4.292], [3.807, 10.519, 9.776], [0.489, 1.994, 3.69], [4.502, 3.163, 2.479], [8.325, 2.765, 5.323], [6.401, 0.771, 2.883], [10.005, 10.009, 6.012], [6.609, 2.043, 0.376], [9.429, 2.348, 8.953], [7.674, 4.691, 10.024], [0.591, 2.718, 0.572], [1.036, 10.679, 1.38], [7.079, 6.116, 1.663], [7.399, 0.265, 6.682], [3.824, 0.35, 1.611], [2.728, 4.076, 5.612], [7.549, 7.946, 6.726], [1.56, 8.252, 9.957], [5.159, 4.722, 7.919], [5.261, 7.654, 9.214], [3.706, 1.833, 7.622], [9.682, 9.178, 9.097], [6.473, 2.462, 8.336], [7.058, 10.188, 9.196], [7.909, 5.957, 4.098], [9.004, 0.455, 0.272], [5.677, 1.98, 5.526], [4.246, 6.177, 2.922], [4.046, 2.789, 10.713], [4.628, 10.162, 6.92], [4.745, 7.197, 6.095], [9.536, 8.281, 1.156], [8.731, 3.331, 2.218], [10.592, 5.635, 9.475], [2.439, 5.932, 8.024], [1.812, 4.588, 2.839], [1.718, 3.125, 8.818], [4.745, 5.465, 10.828], [1.009, 10.191, 4.14], [2.054, 7.202, 4.667], [9.183, 0.245, 3.495], [1.279, 7.896, 2.034], [10.633, 7.162, 6.816], [2.001, 5.597, 0.155], [4.325, 9.175, 3.627], [5.421, 4.591, 4.881], [10.113, 5.629, 1.588], [3.813, 8.021, 0.768], [3.183, 1.274, 4.634], [1.015, 0.489, 9.364], [0.668, 1.484, 6.294], [7.82, 5.265, 7.075]], "Zn": [[8.336, 4.765, 0.908], [8.576, 4.124, 4.069], [6.106, 5.614, 3.354], [3.195, 7.875, 2.75], [8.7, 6.964, 2.512], [5.151, 9.598, 8.769], [0.001, 0.969, 0.068], [4.693, 8.97, 5.451], [0.213, 1.909, 8.126], [0.972, 4.154, 10.247], [0.684, 9.519, 8.677], [4.352, 2.834, 4.401], [5.578, 0.984, 7.206], [5.451, 10.005, 2.34]]}}, "run_times": ["r²SCAN response to a field in our DFT code, 4 runs (98 to 100 atoms): 27 to 39 s each on one H100."]}